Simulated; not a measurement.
{"formula": "KCeZnTe3", "space_group": "Cmcm", "property": "electric field gradients and quadrupole couplings", "method": {"name": "r²SCAN+rVV10", "program": "dft", "known_error": "In our tests on 74 crystals, none a known magnet or with a U, 83 quadrupole couplings lay typically 10% from the measured ones, but small ones can be far off, and in four salts with nearly degenerate d orbitals Fe's Mössbauer splittings were mostly 1.6 to 3 times too large."}, "notes": ["The gradients are for atoms at rest. Vzz is the tensor's principal value of largest size. A coupling is the size of eQVzz/h, for the isotope's tabulated quadrupole moment Q (Stone, IAEA, INDC(NDS)-0833, 2021). A site's number counts its element's sites in the structure's order.", "Spin–orbit coupling is left out, which can move the gradients at and beside Ce and Te. In our tests it moved some heavy elements' by next to nothing, and Bi's in Bi₂Se₃ by over half.", "The gradients are those of the magnetic state, whose order, uneven filling of the orbitals or slight distortion can give a site a gradient or an asymmetry that the structure's symmetry forbids. Where it makes a site's atoms differ, the largest is given. An NQR line leaves out the hyperfine field of that order, which would split it.", "The remaining notes are on the crystal's structure and ground state.", "r²SCAN leaves the 4f electron of trivalent Ce at the Fermi level, which can make an insulator a metal. A partly filled 4f shell has several states in r²SCAN, and a calculation can end in one that is up to 0.1 eV per atom above the lowest.", "r²SCAN+rVV10 can choose the wrong magnetic order, or give one to a crystal that really has none."], "caution": "Some of these results are doubtful; see the notes after them.", "structure": {"cell": {"a": 4.48, "b": 15.273, "c": 11.999}, "sites": [["K", "4c", 0, 0.251, 0.25], ["Ce", "4a", 0, 0, 0], ["Zn", "4c", 0, 0.5383, 0.25], ["Te", "4c", 0, 0.9307, 0.25], ["Te", "8f", 0, 0.363, 0.5698]], "relaxed_in": "r²SCAN+rVV10", "starting_structure": "a calculated one from the Open Quantum Materials Database"}, "values": {"sites": {"K": {"Vzz_1e21_V_per_m2": -0.44, "asymmetry": 0.24, "isotope": "39K", "quadrupole_coupling_size_MHz": 0.639, "highest_NQR_line_MHz": 0.323}, "Ce": {"Vzz_1e21_V_per_m2": null}, "Zn": {"Vzz_1e21_V_per_m2": -3.26, "asymmetry": 0.42, "Vzz_axis": "along c", "isotope": "67Zn", "quadrupole_coupling_size_MHz": 9.61, "highest_NQR_line_MHz": 2.79}, "Te1": {"Vzz_1e21_V_per_m2": 19.7, "asymmetry": 0.84}, "Te2": {"Vzz_1e21_V_per_m2": 26.7, "asymmetry": 0.06}}}, "ground_state": {"method": "r²SCAN+rVV10", "program": "dft", "energy_above_hull_meV_per_atom": 20, "magnetic_order": "antiferromagnetic", "kind_of_order_is_decided_in_this_method": false}, "notes_on_the_results": {"notes": ["In 10²¹ V/m², Vzz comes out as +4.49 (asymmetry 0.01) at Ce. That isn't given as a value, since the f shell may be partly filled, and this calculation can't be relied on for which of its orbitals are filled.", "Where the asymmetry is near 1, Vzz's sign and axis say little.", "The remaining notes are on the crystal's structure and ground state.", "The magnetic order is undecided, since the states that were compared may fill their orbitals differently.", "Beside the open 4f shell of trivalent Ce, the gap in r²SCAN+rVV10 usually opens at the 4f levels, and one of this size was typically a third of HSE06's in our tests."]}, "run_times": {"this_property": ["r²SCAN+rVV10 single point with electric field gradients (24 atoms, 48 k-points, spin-polarised): 5.5 min on 16 vCPUs (Intel Xeon)."]}}